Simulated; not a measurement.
{"formula": "PdPtZn2", "space_group": "Fm-3m", "property": "Bader charges", "method": {"name": "r²SCAN, with Bader's analysis of the density", "program": "our DFT code", "known_error": "In our tests on over 100 crystals, our DFT code's and VASP's mean charges of an element differed by 0.01 e in the median, and by about 0.3 e at most, in perchlorates, where our DFT code's match a calculation with all the electrons."}, "notes": ["A Bader charge is not an oxidation state: in a salt it's usually smaller, and in an alloy it also counts how the atoms share the space.", "Our own script averages the atoms' charges, and gives any maximum of the density on a bond between two like atoms of a non-metal or metalloid to those atoms.", "Electrons between the atoms, as in an electride, count as an atom's unless the density has a maximum there.", "The values leave out spin–orbit coupling."], "caution": "The crystal's structure or ground state is in some doubt; see the notes after the results.", "values": {"mean_charges_e": {"Pd": -0.33, "Pt": -0.86, "Zn": 0.59}, "mean_basin_volumes_Å3": {"Pd": 15.9, "Pt": 19.2, "Zn": 10.5}}, "structure": {"cell": {"a": 6.076}, "sites": [["Pd", "4a", 0, 0, 0], ["Pt", "4b", 0.5, 0.5, 0.5], ["Zn", "8c", 0.25, 0.25, 0.25]], "relaxed_in": "r²SCAN", "starting_structure": "a calculated one from the Alexandria database"}, "ground_state": {"method": "r²SCAN", "program": "our DFT code", "energy_above_hull_meV_per_atom": 20, "magnetic_order": "none"}, "notes_on_the_results": {"notes": ["The remaining notes are on the crystal's structure and ground state.", "The crystal lies 20 meV per atom above another structure of this formula, one from our own calculations in space group I4/mmm."]}, "run_times": {"this_property": ["Our DFT code, r²SCAN single point with Bader charges (4 atoms, 16×16×16 k-mesh): 17 s on 4 vCPUs (Intel Xeon)."]}}